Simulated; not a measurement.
{"formula": "Sr3Au4Sb4", "space_group": "Immm", "property": "Mössbauer parameters", "of": {"nucleus": "121Sb"}, "method": {"name": "r²SCAN+rVV10", "program": "dft", "known_error": "In our tests its isomer shifts missed 16 measured ones by 0.5 mm/s on average, and its quadrupole couplings missed 83 measured ones of various elements, three of them Sb's, by 10% in the median."}, "notes": ["The parameters are for atoms at rest. Velocities are for the γ ray of 37.13 keV. The coupling is eQVzz, for the ground level's tabulated quadrupole moment Q of −543 mb (Stone, IAEA, INDC(NDS)-0833, 2021). A site's number counts its element's sites in the structure's order.", "The isomer shift is against InSb, from the density at the nucleus by a straight line that is fitted to the measured shifts of 16 sites. In our tests that line put InSb itself at +0.47 mm/s, and not at zero. How well it ranks similar crystals hasn't been tested.", "Spin–orbit coupling is left out, which can move the gradients at and beside Au and Sb. In our tests it moved some heavy elements' by next to nothing, and Bi's in Bi₂Se₃ by over half."], "values": {"sites": {"Sb1": {"isomer_shift_mm_per_s": -2.59, "quadrupole_coupling_mm_per_s": 8.51, "Vzz_1e21_V_per_m2": -19.4, "asymmetry": 0.18, "Vzz_axis": "along c"}, "Sb2": {"isomer_shift_mm_per_s": 1.19, "quadrupole_coupling_mm_per_s": 8.7, "Vzz_1e21_V_per_m2": -19.9, "asymmetry": 0.55, "Vzz_axis": "along a"}}, "mean_isomer_shift_mm_per_s": -0.7}, "structure": {"cell": {"a": 4.47, "b": 4.671, "c": 28.467}, "sites": [["Sr", "2a", 0, 0, 0], ["Sr", "4j", 0.5, 0, 0.3571], ["Au", "4i", 0, 0, 0.4529], ["Au", "4j", 0.5, 0, 0.1888], ["Sb", "4i", 0, 0, 0.2516], ["Sb", "4j", 0.5, 0, 0.0956]], "relaxed_in": "r²SCAN+rVV10", "starting_structure": "a calculated one from the Alexandria database"}, "ground_state": {"method": "r²SCAN+rVV10", "program": "dft", "energy_above_hull_meV_per_atom": 100, "magnetic_order": "none"}, "notes_on_the_results": {"notes": ["By Löwdin's projections, Sb1's valence shell holds 1.77 s and 3.46 p electrons, of which the p orbital along the axis of Vzz holds 1.33 electrons, and the two across it 1.06 each on average; Sb2's valence shell holds 1.55 s and 3.89 p electrons, of which the p orbital along the axis of Vzz holds 1.42 electrons, and the two across it 1.23 each on average. These counts move charge from anions to cations, so they compare only between sites with like neighbours, and to about 0.03 electron. In our tests such counts followed large changes of a gradient, but not always those of about 10%. In a few test crystals an s electron was worth about −19 mm/s of shift, and a p electron +1."]}, "run_times": {"this_property": ["r²SCAN+rVV10 single point with electric field gradients, 2 runs (11 atoms): 11 s (288 k-points) and 18 s (675 k-points) on 16 vCPUs (AMD EPYC).", "r²SCAN+rVV10 single point (11 atoms, 288 k-points): 34 s on 16 vCPUs (Intel Xeon).", "Together these used 17 vCPU-minutes."]}}